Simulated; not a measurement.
{"formula": "C16H17NSi", "space_group": "P2_1/m", "property": "relaxed structure and formation energy", "method": {"name": "r²SCAN+rVV10", "program": "dft", "known_error": "On molecular and organic crystals with hydrogen in our tests, none with a Hubbard U, it put 14 formation energies 0.1 eV per atom below their measured enthalpies, and made volumes 5% too small, on average. Its competing phases and elements may have used any of our builds. Put on one zero, their energies agreed within 0.13 meV per atom in nine of ten, but about one magnetic run in fifty ended in another state."}, "notes": ["The hull is built from a list of measured and predicted phases of these elements, in the same method. Most of those were relaxed by a learned potential and then loosely by DFT, which in a few left the potential's cell as it was.", "The formation energy leaves out zero-point energy, which matters with so much hydrogen.", "The cohesive energy is relative to free atoms, and not to free molecules.", "An organic compound can lie far above the hull and still keep, since its bonds change only over high barriers.", "The groups are judged by their atoms' distances, and leave out bonds to metals.", "A label such as H1 counts that element's sites, in the structure's order.", "Our list of phases has no other structure of this formula, so none was compared.", "In a crystal of molecules, the gap in r²SCAN+rVV10 was typically 35 to 45% narrower than by G₀W₀ in our tests."], "structure": {"cell": {"a": 9.048, "b": 6.9, "c": 10.465, "beta": 96.29}, "sites": [["N", "2e", 0.2523, 0.25, 0.4189], ["H", "2e", 0.0448, 0.25, 0.9719], ["H", "2e", 0.0725, 0.25, 0.738], ["H", "2e", 0.3486, 0.25, 0.7381], ["H", "2e", 0.4548, 0.25, 0.5289], ["H", "2e", 0.4442, 0.25, 0.9885], ["H", "2e", 0.653, 0.25, 0.1662], ["H", "2e", 0.6717, 0.25, 0.3987], ["H", "2e", 0.7733, 0.25, 0.9643], ["H", "2e", 0.8215, 0.25, 0.6101], ["H", "4f", 0.2783, 0.1214, 0.9443], ["H", "4f", 0.311, 0.582, 0.2643], ["H", "4f", 0.4731, 0.0468, 0.317], ["H", "4f", 0.4493, 0.5499, 0.1595], ["Si", "2e", 0.2973, 0.25, 0.1718], ["C", "2e", -0.004, 0.25, 0.0619], ["C", "2e", 0.0177, 0.25, 0.2924], ["C", "2e", 0.0326, 0.25, 0.531], ["C", "2e", 0.0881, 0.25, 0.1774], ["C", "2e", 0.1036, 0.25, 0.4167], ["C", "2e", 0.1233, 0.25, 0.6487], ["C", "2e", 0.2755, 0.25, 0.6492], ["C", "2e", 0.3348, 0.25, 0.5311], ["C", "2e", 0.3241, 0.25, -0.0048], ["C", "2e", 0.7733, 0.25, 0.1687], ["C", "2e", 0.7922, 0.25, 0.4055], ["C", "2e", 0.8404, 0.25, 0.0569], ["C", "2e", 0.8603, 0.25, 0.2886], ["C", "2e", 0.8744, 0.25, 0.522], ["C", "4f", 0.3921, 0.0203, 0.2337]], "relaxed_in": "r²SCAN+rVV10", "before_relaxation": {"source": "a measured one from the Crystallography Open Database", "space_group": "P2_1/m", "cell": {"a": 9.28, "b": 6.977, "c": 10.569, "beta": 94.59}, "sites": [["N", "2e", 0.2491, 0.25, 0.4279], ["H", "2e", 0.058, 0.25, 0.992], ["H", "2e", 0.066, 0.25, 0.72], ["H", "2e", 0.319, 0.25, 0.73], ["H", "2e", 0.425, 0.25, 0.541], ["H", "2e", 0.437, 0.25, 0.996], ["H", "2e", 0.688, 0.25, 0.172], ["H", "2e", 0.699, 0.25, 0.402], ["H", "2e", 0.81, 0.25, 0.984], ["H", "2e", 0.826, 0.25, 0.605], ["H", "4f", 0.2978, 0.141, 0.9605], ["H", "4f", 0.333, 0.571, 0.255], ["H", "4f", 0.452, 0.044, 0.312], ["H", "4f", 0.453, 0.521, 0.18], ["Si", "2e", 0.3047, 0.25, 0.1809], ["C", "2e", 0.0145, 0.25, 0.0726], ["C", "2e", 0.0254, 0.25, 0.3001], ["C", "2e", 0.0283, 0.25, 0.5362], ["C", "2e", 0.1, 0.25, 0.1859], ["C", "2e", 0.1024, 0.25, 0.4235], ["C", "2e", 0.112, 0.25, 0.652], ["C", "2e", 0.2604, 0.25, 0.6553], ["C", "2e", 0.3232, 0.25, 0.5392], ["C", "2e", 0.3372, 0.25, 0.0073], ["C", "2e", 0.7931, 0.25, 0.1748], ["C", "2e", 0.8004, 0.25, 0.4102], ["C", "2e", 0.8628, 0.25, 0.0658], ["C", "2e", 0.8715, 0.25, 0.2935], ["C", "2e", 0.8734, 0.25, 0.5241], ["C", "4f", 0.3951, 0.0233, 0.2405]]}}, "values": {"formation_energy_eV_per_atom": -0.06, "energy_above_hull_meV_per_atom": 168, "cohesive_energy_eV_per_atom": 4.99, "band_gap_eV": 3.07, "gap_is_direct": false, "least_direct_gap_eV": 3.11, "density_g_per_cm3": 1.29, "volume_Å3_per_atom": 9.28, "magnetic_order": "none", "covalent_groups_of_non_metals_per_formula_unit": {"C16H17NSi": 1}, "dimensions_of_bonding": 0, "is_polar": false, "nearest_neighbours_Å": {"H–C": 1.08, "N–C": 1.32, "C–C": 1.36, "Si–C": 1.88}, "neighbours": {"N": "2 C at 1.32 and 1.34 Å (119° apart)", "H1, H2, H3, H4, H5, H6, H7, H8, H9, H10, H11, H12 and H13": "1 C at 1.08 to 1.10 Å", "Si": "4 C (2 at 1.88, 1 at 1.89 and 1 at 1.90 Å) [SiC₄ tetrahedron, angles 104 to 115°]", "C1, C6, C7, C10, C11, C12 and C14": "1 H at 1.08 to 1.09 Å and 2 C at 1.36 to 1.43 Å (C–C–C 118 to 122°)", "C2, C3 and C13": "3 C at 1.40 to 1.44 Å", "C4": "2 C at 1.39 and 1.42 Å (117° apart) and 1 Si at 1.90 Å", "C5": "1 N at 1.34 Å and 2 C at 1.42 and 1.44 Å", "C8": "1 H at 1.09 Å, 1 N at 1.32 Å and 1 C at 1.40 Å (N–C–C 123°)", "C9 and C15": "3 H at 1.09 to 1.10 Å and 1 Si at 1.88 to 1.89 Å"}, "lowest_mixture_of_other_formulas": [{"formula": "CH4", "space_group": "I-43m", "share_of_atoms": 0.607, "formation_energy_eV_per_atom": -0.258, "structure_is_from": "the Materials Project"}, {"formula": "C", "share_of_atoms": 0.329}, {"formula": "Si3N4", "space_group": "P6_3/m", "share_of_atoms": 0.05, "formation_energy_eV_per_atom": -1.343, "structure_is_from": "the Materials Project"}, {"formula": "SiC", "space_group": "P6_3mc", "share_of_atoms": 0.014, "formation_energy_eV_per_atom": -0.324, "structure_is_from": "the Materials Project"}], "energy_above_that_mixture_meV_per_atom": 168}, "measured": ["Measured at 93 K: a = 9.280 Å, b = 6.977 Å, c = 10.569 Å and β = 94.59° (Chem.Commun., 2012; COD 7108191). The relaxed volume is 4.8% smaller. In the measured cell, the relaxed fractional coordinates put every atom but H within 0.23 Å of its measured place, and every H within 0.39 Å. A measured place of H is often rough, above all where it was found with X-rays, which hardly see H and put it too near the atom that it is bonded to."], "notes_on_the_results": {"notes": ["DFT reaches this structure both by itself and after a learned potential has taken the relaxation's first steps. No distortion of lower symmetry was looked for, except any that an order of spins or orbitals brings, so the crystal may be unstable against one.", "The strongest bonds, judged by their lengths, form separate H₁₇SiC₁₆N groups, and the shortest contact between those is H–H at 2.20 Å. Between atoms other than H it is C–C at 3.51 Å.", "The formation energy is relative to N₂ molecules, H₂ molecules, diamond Si and graphite.", "No moments survive from a start with parallel spins.", "The band gap is indirect, from the zone-boundary point k = (0.5, 0, −0.5) to Γ. The least direct gap lies at Γ. Here k is in the reciprocal axes of the conventional cell."]}, "run_times": {"relaxation_and_ground_state": ["The learned potential PET-MAD, first guess at the structure, which DFT may not use (70 atoms): 46 s on 4 vCPUs (AMD EPYC).", "r²SCAN+rVV10 single point, 2 runs (70 atoms, 18 k-points, spin-polarised): 9 to 15 s each on 16 vCPUs (AMD EPYC).", "r²SCAN+rVV10 relaxation, 4 runs (70 atoms): from 12 s (12 k-points, 4 steps) to 36 s (18 k-points, 13 steps) on 16 vCPUs (AMD EPYC), summing to 83 s.", "r²SCAN+rVV10 single point with band energies, 2 runs (70 atoms, 18 k-points): 10 s (bands at 20 k-points) and 16 s (bands at 45 k-points) on 16 vCPUs (AMD EPYC).", "Together these used 39 vCPU-minutes."]}}